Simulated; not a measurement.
{"formula": "CaZrMn4Si4", "space_group": "P4/mmm", "property": "magnetocrystalline anisotropy and orbital moments", "method": {"name": "r²SCAN with spin–orbit coupling, in the projected form, by second variation, summed by tetrahedra, without the spins' canting", "program": "dft", "known_error": "On 20 ferromagnetic metals in our tests, given their measured structures and orders, it had the measured easy direction for 16 and the anisotropy constant within a factor of two for 10, but another order can reverse its sign. r²SCAN has no unique form for spins that can tilt. On 60 random magnets with small cells, in the DFT code but with smearing, older PAW data and coarser k-meshes, the spin–orbit part in its multicollinear form, which we trust less, differed from the projected form's by a median of 21%, and had the other sign for 6."}, "notes": ["The anisotropy is for 0 K, and includes the dipolar energy. We haven't tested the orbital moments against measurements.", "An element's sites are numbered as they come in the structure.", "The remaining notes are on the crystal's structure and ground state.", "r²SCAN can give a metal moments that are too large, or that the real one lacks, and can choose the wrong order."], "values": {"anisotropy_constant_MJ_per_m3": 1.08, "anisotropy_energy_meV_per_magnetic_atom": 0.26, "easy_axis": "c", "direction_is_clear_of_the_k_point_error": true, "orbital_moments_μB": {"spins along c": {"Mn": 0.021}, "spins along a": {"Mn": 0.02}}}, "structure": {"cell": {"a": 3.817, "c": 10.493}, "sites": [["Ca", "1a", 0, 0, 0], ["Zr", "1d", 0.5, 0.5, 0.5], ["Mn", "4i", 0, 0.5, 0.2565], ["Si", "2g", 0, 0, 0.3884], ["Si", "2h", 0.5, 0.5, 0.1212]], "relaxed_in": "r²SCAN", "starting_structure": "a calculated one, made by putting other elements into a structure from the Materials Project or the Crystallography Open Database and relaxing it with the learned potential PET-OMat"}, "ground_state": {"method": "r²SCAN", "program": "dft", "energy_above_hull_meV_per_atom": 44, "magnetic_order": "antiferromagnetic"}, "notes_on_the_results": {"notes": ["In the calculated order, spins are parallel out to 3.82 Å, and opposed in all of the Mn–Mn pairs at 5.11 Å and in all at 5.38 Å. The real crystal's pattern can be another.", "Spin–orbit coupling is added to the collinear state by second variation. In r²SCAN the spin moments within atomic spheres are Mn ±2.39, Si1 ±0.07, Si2 ±0.12 μB.", "The easy axis is c. Spins at right angles to it, along a, cost 0.258 meV per magnetic atom more, so K = 1.08 MJ/m³, to within about 0.03 from the k-points and how they are summed.", "In meV per magnetic atom, the energy along a less that along c is made of +0.363 from spin–orbit coupling in second variation with smearing, +0.002 from removing the smearing and −0.107 from the dipolar fields between the atoms (without a sample's shape). Half the change in each element's spin–orbit energy is Ca +0.004, Zr +0.010, Mn +0.345, Si +0.001. That splits what two elements cause together equally between them, and would add up to the first part if second order were exact.", "Orbital moments are means over a site's atoms, projected on orthogonalised (Löwdin) atomic orbitals, in second variation, and positive where parallel to the atom's spin.", "The dipolar part is summed over the spin density of the run without spin–orbit coupling. It leaves out each atom's field on itself, taking an atom to be all the points that lie nearest to it. With touching spheres as the atoms, it would be −0.103 meV per magnetic atom, in place of −0.107.", "In its projected form, r²SCAN sees the spin density only along the direction that is being tested, so a tilt of the spins away from that direction has no exchange field. Symmetry lets the spins cant when they lie along some of these directions. The projected form leaves out the energy of that canting, which can exceed the whole anisotropy, and reverse its sign.", "The finest k-mesh has 2,304 points. The directions' energies are summed on it by tetrahedra, which have no smearing but converge more slowly with the k-mesh. The density, the spin and orbital moments and the elements' shares have a Gaussian smearing of 0.1 eV. The PAW data and the cutoff, of 528 eV, are the defaults of the DFT code."]}, "run_times": {"this_property": ["r²SCAN single point (10 atoms, 288 k-points, spin-polarised): 45 s on 4 vCPUs (Intel Xeon).", "NumPy and SciPy, dipolar sum over the spin density: 9 s on 4 vCPUs (Intel Xeon).", "r²SCAN single point with force-theorem magnetic anisotropy, continued from the converged state (10 atoms, 288 k-points, 2,304-point k-mesh for the non-self-consistent bands, spin-polarised): 6.9 min on 4 vCPUs (Intel Xeon).", "Together these used 31 vCPU-minutes."]}}